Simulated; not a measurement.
{"conductor": "ScAl (CsCl type)", "space_group": "Pm-3m (221)", "shape": "a free-standing (100) film with both faces ending in Al", "atoms_in_the_bare_cut's_repeat": "Al6Sc5", "nominal_thickness_nm_at_r²SCAN's_lattice": 1.86, "series": ["The (100) films of ScAl (CsCl type) with both faces ending in Al", "Conductors' bare films of about 1.8 nm in thickness"], "about": "The ballistic conductance counts the channels that are open along the current, with the atoms at rest. It's the most that this perfect periodic structure could pass, with ideal contacts, and isn't a resistivity: a real line conducts far less once it's longer than a mean free path, and roughness can scatter its surface's states most.", "method": "Plane-wave PAW DFT in VASP, in r²SCAN, PBEsol and RPBE, at 450 eV, with the datasets Al and Sc_sv, about 15 Å of vacuum and no dipole correction. The structure is r²SCAN's, and in PBEsol and RPBE it's scaled evenly to that method's own bulk volume, without being relaxed again. The self-consistent run, which gives the work function, has a Gaussian smearing of 0.06 eV, and k-points that span 60 Å or more. In its fixed potential we took the bands and their slopes at 312 k-points in r²SCAN, on a mesh that is 2 times as fine near the Fermi level. Our own script then continued each level linearly across its cell of that mesh, found the chemical potential at 300 K, and averaged the number of open channels over the electrons' energies. The bulk's values are calculated likewise, along the same direction. The nominal thickness is that of a layer that holds the conductor's atoms at the bulk's mean volume for an atom. The excess energy is at 0 K, over as much of the bulk crystal as its atoms make, with the rest as Al metal. That is a lower bound, as the conductor may form a richer compound before it can stand beside that element. 1 fΩ m² is 10⁻¹⁵ Ω m², and one quantum is 77.5 µS.", "structure_found_by": "It's a flat cut through the crystal. It keeps r²SCAN's bulk lattice along its plane, in the shortest repeat. PBEsol relaxed all its atoms, both as cut and from a shaken start with no symmetry. The shaken one ended no lower, to within 5 meV, so r²SCAN then relaxed the other. Longer repeats and other packings weren't searched, so it needn't be the lowest form, and a real film might reconstruct or break up. r²SCAN's relaxation has 0.1 eV of smearing, and k-points that span 40 Å or more. With those it also tried a start with parallel moments and one with mixed signs. No moment of 0.1 μB stayed that lowers the cell by 3 meV, so the final runs start with no spin.", "tests": "Our sums gave free electrons' exact conductance within 1% in one, two and three dimensions, but they can miscount at a node or a small gap, usually upwards, unless the mesh there is very fine. Several metals' bulk conductances are within about 1% of those that a second code, our DFT code, gave by another method, and CoSi's and CuAl2's within 3%. A finer mesh moved most tested bulks' by at most about 1%. In seven films, of Cu, Ru, Mo, NiAl, MoP, CoSi and NbAs, a cutoff of 600 eV, 5 Å more vacuum, denser k-points or a finer mesh for the bands moved r²SCAN's conductance by at most 1.1%, its excess energy by 0.4% and its work function by 0.03 eV (0.7%). ", "lab_check": "The conductance hasn't been checked against measurements. The work functions missed our check, on 24 clean faces of ten elements, in films of 1.5 nm or more, against Derry, Kern and Worth's recommended values (as arXiv:1902.07811 quotes them). On average r²SCAN's were 0.28 eV (5.9%) off, PBEsol's 0.20 eV (4.2%) and RPBE's 0.41 eV (8.7%), mostly too low, where our mark was 5%. Their changes between faces were 38 to 43% off, against a mark of 35%, though about 89% had the right sign.", "results": {"r²SCAN": {"ballistic_conductance_along": {"[010]": {"in_quanta_of_2e2_over_h_per_nm_of_width": 9.31, "per_area_of_the_cross_section_per_fOhm_m2": 0.389, "the_bulk's_per_fOhm_m2": 0.379, "over_the_bulk's": 1.03, "quanta_with_the_chemical_potential_shifted_by_eV": {"-0.2": 10.1, "-0.1": 9.66, "+0.1": 8.19, "+0.2": 8.19}, "conductivity_over_the_bulk's_if_all_states_had_one_lifetime": 1.02}, "[011]": {"in_quanta_of_2e2_over_h_per_nm_of_width": 10.1, "per_area_of_the_cross_section_per_fOhm_m2": 0.422, "the_bulk's_per_fOhm_m2": 0.387, "over_the_bulk's": 1.09, "quanta_with_the_chemical_potential_shifted_by_eV": {"-0.2": 11.2, "-0.1": 10.6, "+0.1": 8.91, "+0.2": 8.7}, "conductivity_over_the_bulk's_if_all_states_had_one_lifetime": 1.02}}, "density_of_states_at_the_chemical_potential_per_eV_and_atom_of_the_conductor": 0.383, "the_bulk's_density_of_states": 0.358, "work_function_eV": 3.83, "excess_energy_eV_per_atom": 0.158, "excess_energy_per_nominal_surface_J_m2": 1.22}, "PBEsol": {"lengths_scaled_by": 0.992, "ballistic_conductance_along": {"[010]": {"in_quanta_of_2e2_over_h_per_nm_of_width": 9.26, "per_area_of_the_cross_section_per_fOhm_m2": 0.39, "the_bulk's_per_fOhm_m2": 0.372, "over_the_bulk's": 1.05, "quanta_with_the_chemical_potential_shifted_by_eV": {"-0.2": 10.1, "-0.1": 9.71, "+0.1": 7.82, "+0.2": 8.34}, "conductivity_over_the_bulk's_if_all_states_had_one_lifetime": 1.03}, "[011]": {"in_quanta_of_2e2_over_h_per_nm_of_width": 10.1, "per_area_of_the_cross_section_per_fOhm_m2": 0.425, "the_bulk's_per_fOhm_m2": 0.381, "over_the_bulk's": 1.12, "quanta_with_the_chemical_potential_shifted_by_eV": {"-0.2": 11.2, "-0.1": 10.7, "+0.1": 8.48, "+0.2": 8.82}, "conductivity_over_the_bulk's_if_all_states_had_one_lifetime": 1.03}}, "density_of_states_at_the_chemical_potential_per_eV_and_atom_of_the_conductor": 0.429, "the_bulk's_density_of_states": 0.38, "work_function_eV": 3.84, "excess_energy_eV_per_atom": 0.161, "excess_energy_per_nominal_surface_J_m2": 1.27}, "RPBE": {"lengths_scaled_by": 1.011, "ballistic_conductance_along": {"[010]": {"in_quanta_of_2e2_over_h_per_nm_of_width": 9.61, "per_area_of_the_cross_section_per_fOhm_m2": 0.397, "the_bulk's_per_fOhm_m2": 0.379, "over_the_bulk's": 1.05, "quanta_with_the_chemical_potential_shifted_by_eV": {"-0.2": 10.3, "-0.1": 9.92, "+0.1": 8.51, "+0.2": 8.95}, "conductivity_over_the_bulk's_if_all_states_had_one_lifetime": 1.05}, "[011]": {"in_quanta_of_2e2_over_h_per_nm_of_width": 10.4, "per_area_of_the_cross_section_per_fOhm_m2": 0.431, "the_bulk's_per_fOhm_m2": 0.388, "over_the_bulk's": 1.11, "quanta_with_the_chemical_potential_shifted_by_eV": {"-0.2": 11.4, "-0.1": 10.9, "+0.1": 9.23, "+0.2": 9.46}, "conductivity_over_the_bulk's_if_all_states_had_one_lifetime": 1.05}}, "density_of_states_at_the_chemical_potential_per_eV_and_atom_of_the_conductor": 0.44, "the_bulk's_density_of_states": 0.407, "work_function_eV": 3.74, "excess_energy_eV_per_atom": 0.137, "excess_energy_per_nominal_surface_J_m2": 1.04}}, "agreement_on_the_conductance_per_area": {"[010]": {"range_across_methods_as_percent_of_their_mean": 2, "it_is": "within 3% of the bulk's in at least one method"}, "[011]": {"range_across_methods_as_percent_of_their_mean": 2, "it_is": "above the bulk's in every method"}}, "inside_the_film": {"about": "In r²SCAN. The shares of the conductance along [010] weigh each state by its projections on the atoms' spheres, which favour d orbitals.", "layers": 11, "spacings_of_the_top_layers_in_the_bulk_and_here_A": [[1.687, 1.531], [1.687, 1.709], [1.687, 1.714]], "percent_of_the_conductance_by_layer_from_the_top": [["Al", 2.7], ["Sc", 17.1], ["Al", 1.6], ["Sc", 17.0], ["Al", 1.7], ["Sc", 19.8], ["Al", 1.7], ["Sc", 17.0], ["Al", 1.6], ["Sc", 17.1], ["Al", 2.7]]}, "structure_in_r²SCAN": {"repeat_A": [[3.3735, 0.0, 0.0], [0.0, 3.3735, 0.0]], "currents'_directions": {"[010]": [1.0, 0.0, 0.0], "[011]": [0.707, 0.707, 0.0]}, "atoms_A": [["Al", 0.0, 0.0, 7.611], ["Sc", 1.687, 1.687, 9.142], ["Al", 0.0, 0.0, 10.851], ["Sc", 1.687, 1.687, 12.565], ["Al", 0.0, 0.0, 14.262], ["Sc", 1.687, 1.687, 15.95], ["Al", 0.0, 0.0, 17.638], ["Sc", 1.687, 1.687, 19.335], ["Al", 0.0, 0.0, 21.049], ["Sc", 1.687, 1.687, 22.758], ["Al", 0.0, 0.0, 24.289]]}, "run_times": ["r²SCAN relaxation of a bulk crystal, in VASP, 4 runs (1 to 2 atoms): 12 to 28 s each on 16 vCPUs (AMD EPYC, Intel Xeon).", "r²SCAN bands of a bulk crystal, in VASP (2 atoms): 175 s on 16 vCPUs (Intel Xeon).", "PBEsol relaxation of a bulk crystal, in VASP, 4 runs (1 to 2 atoms): 6 to 12 s each on 16 vCPUs (AMD EPYC, Intel Xeon).", "PBEsol bands of a bulk crystal, in VASP (2 atoms): 83 s on 16 vCPUs (AMD EPYC).", "RPBE relaxation of a bulk crystal, in VASP, 4 runs (1 to 2 atoms): 6 to 14 s each on 16 vCPUs (AMD EPYC, Intel Xeon).", "RPBE bands of a bulk crystal, in VASP (2 atoms): 83 s on 16 vCPUs (Intel Xeon).", "PBEsol relaxation of a film, in VASP, 2 runs (11 atoms): 247 to 473 s each on 16 vCPUs (AMD EPYC).", "r²SCAN relaxation of a film, in VASP (11 atoms): 660 s on 16 vCPUs (Intel Xeon).", "r²SCAN single point of a film, in VASP, 2 runs (11 atoms): 454 to 910 s each on 16 vCPUs (Intel Xeon).", "r²SCAN bands of a film, in VASP (11 atoms): 1,638 s on 16 vCPUs (Intel Xeon).", "r²SCAN single point of a bulk crystal, in VASP, 2 runs (1 to 2 atoms): 20 to 39 s each on 16 vCPUs (AMD EPYC).", "PBEsol bands of a film, in VASP (11 atoms): 1,436 s on 16 vCPUs (AMD EPYC).", "PBEsol single point of a bulk crystal, in VASP, 2 runs (1 to 2 atoms): 5 to 17 s each on 16 vCPUs (AMD EPYC, Intel Xeon).", "RPBE bands of a film, in VASP (11 atoms): 1,509 s on 16 vCPUs (AMD EPYC).", "RPBE single point of a bulk crystal, in VASP, 2 runs (1 to 2 atoms): 16 to 37 s each on 16 vCPUs (AMD EPYC)."]}